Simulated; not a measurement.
{"formula": "CoIn5", "space_group": "I4/mcm", "property": "magnetic ground state among collinear orders", "method": {"name": "r²SCAN", "program": "dft", "known_error": "On metals of V to Ni other than oxides and halides in our tests, it told rightly whether a magnet has a net moment or is an antiferromagnet in 82 of 96, made strong magnets' net moments 14% too large on average, and gave moments to 13 of 22 that have no magnetic order. Its competing phases and elements may have used any of our builds. Put on one zero, their energies agreed within 0.13 meV per atom in nine of ten, but about one magnetic run in fifty ended in another state."}, "notes": ["The moments are spins alone, and a site's is that within a sphere whose radius is about 0.4 of its atom's shortest bond.", "r²SCAN puts the magnetic metals Cr, Fe and Co too low in energy beside many of their compounds, so one that has been made can seem unstable, most of all where that element is among its competing phases.", "Plain r²SCAN's moments in the antiferromagnetic metals that we tested were about right where the measured ones are large, but 1 to 2 μB too high where those are about 2 μB or less. Plain r²SCAN also gives moments, small or large, to many metals that have no magnetic order."], "caution": "Some of these results are doubtful; see the notes after them.", "values": {"magnetic_order": "antiferromagnetic", "kind_of_order_is_decided_in_this_method": true, "net_moment_μB_per_formula_unit": 0.0, "site_moments_μB": {"Co": [1.07, -1.07]}, "list_of_orders": [{"order": "the ground state's order (spins opposed in all of the Co–Co pairs at 5.01 Å and none at 5.30 Å)", "energy_meV_per_magnetic_atom": -35}, {"order": "spins opposed in all of the Co–Co pairs at 5.01 Å and all at 5.30 Å", "energy_meV_per_magnetic_atom": -27}, {"order": "spins opposed in half of the Co–Co pairs at 5.01 Å and all at 5.30 Å", "energy_meV_per_magnetic_atom": -7.7}, {"order": "spins opposed in half of the Co–Co pairs at 5.01 Å and none at 5.30 Å (0.8 μB on Co)", "energy_meV_per_magnetic_atom": -4.9}, {"order": "no moments", "energy_meV_per_magnetic_atom": 0}]}, "structure": {"cell": {"a": 7.08, "c": 10.592}, "sites": [["Co", "4a", 0, 0, 0.25], ["In", "4c", 0, 0, 0], ["In", "16l", 0.1552, 0.6552, 0.1447]], "relaxed_in": "r²SCAN", "starting_structure": "a guess, made by putting other elements into a structure that a learned potential had relaxed, and scaling its cell"}, "ground_state": {"method": "r²SCAN", "program": "dft", "energy_above_hull_meV_per_atom": 65}, "notes_on_the_results": {"notes": ["By their coarse meshes of k-points, the list's energies can be several meV off.", "Spins are opposed in all of the Co–Co pairs at 5.01 Å and in none at 5.30 Å. The spins form alternating (100) layers, 3.5 Å apart. Only some starts reach its moments, and DFT often gives such a metal moments that the real one lacks, so this one's may not be real.", "This is the lowest state found from 16 collinear starts. The list's distances and energies, per Co, are from rougher runs with fewer k-points, on one structure close to the final one. With the two compared states relaxed and with the full k-points, this state lies 23 meV per Co below the state without moments."]}}